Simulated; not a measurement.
{"formula": "Tl2HfI6", "space_group": "R-3", "property": "orbital make-up of the electronic states", "method": {"name": "r²SCAN+rVV10, with Löwdin's projections of the states", "program": "our DFT code", "known_error": "In our tests on 61 crystals, our DFT code and VASP agreed within 0.05 eV on a centre and 1 point on a share nine times in ten, but another choice of orbitals often changes a share by 10 to 60% of itself, and typically moves a centre by 0.1 eV, or by 0.3 for an early metal's d and 0.7 for a metal's p."}, "notes": ["Our DFT code projects the states on free atoms' orbitals, made orthogonal by Löwdin's method, and our own script averages over energy, so counts and shares are approximate.", "A shell's centre is the mean energy of the middle 80% of its filled states, over all its element's atoms, and its marks are the means around their 10% and 90% points. Its count includes its share of the bonds, so a formally empty shell has one too.", "Energies are from the valence-band top, and states are counted down to −17 eV. A shell may have gaps between its marks, so its centre is a mean and needn't be a level. Weight in a distant band can pull a mark far out, and the centre too.", "The shares of the highest filled and the lowest empty state are means over any states that are degenerate with them. Those within 0.3 eV can differ, since a flatter band nearby can outweigh that state.", "The rest of the states lies in shells that aren't named, such as most elements' outer s, or in no orbital, as between the atoms. Most metals' empty p shells aren't projected on, so their neighbours' counts and shares take in part of that weight.", "These states are calculated without spin–orbit coupling, which would split Hf 5d, I 5p and Tl 6p.", "The remaining notes are on the crystal's structure and ground state.", "The gap of a halide in r²SCAN+rVV10 is typically 25 to 35% too narrow, by our tests.", "With spin–orbit coupling a gap in r²SCAN+rVV10 is usually too narrow, so it needn't be nearer the real one than the gap without."], "caution": "The crystal's structure or ground state is in some doubt; see the notes after the results.", "values": {"filled_shells": {"Tl 6s": {"electrons_per_atom": 2.0, "centre_eV": -4.07, "lower_mark_eV": -4.8, "upper_mark_eV": -0.8}, "Tl 6p": {"electrons_per_atom": 0.9, "centre_eV": null, "lower_mark_eV": null, "upper_mark_eV": -0.8}, "Hf 5d": {"electrons_per_atom": 2.6, "centre_eV": null, "lower_mark_eV": null, "upper_mark_eV": -1.3}, "I 5p": {"electrons_per_atom": 5.2, "centre_eV": -1.63, "lower_mark_eV": -3.3, "upper_mark_eV": -0.4}}, "shares_within_0.3_eV_of_the_valence_band_top_percent": {"I 5p": 86, "Tl 6s": 10, "Hf 5d": 2, "Tl 6p": 1, "the rest": 1}, "shares_within_0.3_eV_of_the_conduction_band_bottom_percent": {"Hf 5d": 75, "I 5p": 13, "Tl 6p": 8, "the rest": 4}, "shares_of_the_highest_filled_state_percent": {"I 5p": 88, "Tl 6s": 9, "Hf 5d": 2, "the rest": 1}, "shares_of_the_lowest_empty_state_percent": {"Hf 5d": 75, "Tl 6p": 12, "I 5p": 10, "the rest": 3}}, "structure": {"cell": {"a": 8.043, "c": 19.25}, "sites": [["Tl", "6c", 0, 0, 0.2855], ["Hf", "3a", 0, 0, 0], ["I", "18f", 0.0837, 0.3216, 0.085]], "relaxed_in": "r²SCAN+rVV10", "starting_structure": "a calculated one, made by putting other elements into a structure from the Materials Project or the Crystallography Open Database and relaxing it with the learned potential PET-OMat"}, "ground_state": {"method": "r²SCAN+rVV10", "program": "our DFT code", "energy_above_hull_meV_per_atom": 17, "magnetic_order": "none"}, "notes_on_the_results": {"notes": ["Part of Tl 6p lies far down, among the s bands, which pull its lower mark down to −12.0 eV, and can pull its centre too, which comes out at −3.62 eV, so neither is given as a value.", "Part of Hf 5d lies far down, among the s bands, which pull its lower mark down to −9.1 eV, and can pull its centre too, which comes out at −2.72 eV, so neither is given as a value.", "The remaining notes are on the crystal's structure and ground state.", "The crystal's relaxation moved far from the starting structure.", "The crystal lies 17 meV per atom above another structure of this formula, one from Alexandria in space group P2_1/c."]}, "run_times": {"this_property": ["Our DFT code, r²SCAN+rVV10 single point with density of states (9 atoms, 4×4×4 k-mesh, 9×9×9 k-mesh for the density of states): 15 s on 16 vCPUs (AMD EPYC)."]}}